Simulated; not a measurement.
{"formula": "MgZnSnO4", "space_group": "Imma", "property": "lattice thermal conductivity", "of": {"temperature_K": 600}, "method": {"name": "the phonons' Boltzmann equation with three-phonon, four-phonon and isotope scattering, and wave-like tunnelling between branches, on forces from r²SCAN", "program": "The DFT code, phono3py 4.13 and FourPhonon 1.3, with our own scripts for the force constants", "known_error": "In our test of r²SCAN near 300 K on 44 crystals that are bonded in three dimensions, it lay typically 13% above single crystals' measured values and 50% above polycrystals', and one in ten was off by a factor of 2."}, "notes": ["The crystal is taken as perfectly ordered, and any mixing of its elements on one kind of site, as in a solid solution, would usually lower the conductivity, and greatly if their masses differ widely.", "The conductivity is a mean over directions, for the perfect lattice as it is at 0 K, whether or not that survives to this temperature.", "The force constants were fitted to the forces in 100 randomly displaced supercells, with Born charges found by perturbation theory with r²SCAN.", "The strongest bonds set the cubic forces' share, which says little of a loosely held atom.", "The carriers' medians are weighted by the heat that each mode carries, and that of the free path needn't be the product of the other two. These medians follow whichever modes still carry the heat, so more scattering can raise them.", "Branches are counted from the lowest at each wavevector.", "The phonons' mesh has 630 wavevectors, and a listed mode's share of the heat is that of all its equivalent wavevectors together. The modes nearest Γ also stand for the longer waves that the mesh misses, so their shares, and those of the lowest frequencies, depend on the mesh.", "Tunnelling between branches is in the conductivity, and is left out of the shares of the heat and of the medians.", "Wavevectors q are in the reciprocal axes of the conventional cell.", "The values leave out spin–orbit coupling.", "The remaining notes are on the crystal's structure and ground state.", "The gap in r²SCAN is typically 20 to 30% too narrow, by our tests."], "values": {"conductivity_W_per_m_K": 8.9, "conductivity_by_axis_W_per_m_K": {"a": 8.5, "b": 11, "c": 7.8}, "isotopically_pure_conductivity_W_per_m_K": 9.1, "conductivity_in_100_nm_grains_W_per_m_K": 5.5, "conductivity_by_axis_within_one_100_nm_grain_W_per_m_K": {"a": 5.3, "b": 6.5, "c": 4.7}, "frequency_below_which_heat_is_carried_in_100_nm_grains_cm-1": {"50%": 88, "90%": 249}, "percent_of_heat_by_the_lowest_three_branches_in_100_nm_grains": 72, "lattice_thermal_diffusivity_mm2_per_s": 2.7, "isochoric_heat_capacity_MJ_per_m3_K": 3.35, "heat_carriers": {"median_free_path_nm": 55, "median_speed_km_per_s": 3.5, "median_lifetime_ps": 15, "percent_of_heat_capacity_that_carries_half_the_heat": 0.52}, "frequency_below_which_heat_is_carried_cm-1": {"50%": 67, "90%": 195}, "percent_of_heat_by_frequency_cm-1": {"0 to 50": 28, "50 to 100": 46, "100 to 150": 13, "150 to 200": 4, "200 to 250": 4, "250 to 300": 1, "over 300": 5}, "percent_of_heat_by_branch": {"1": 24, "2": 35, "3": 24, "4": 3, "5": 1, "6": 0, "7 to 42": 13}, "modes_that_carry_the_most_heat": [{"branch": 3, "at": "q = (0, 1/7, 0)", "equivalent_wavevectors": 2, "frequency_cm-1": 57, "speed_km_per_s": 7.3, "lifetime_ps": 35, "percent_of_heat": 3.6}, {"branch": 2, "at": "q = (0, 1/7, 0)", "equivalent_wavevectors": 2, "frequency_cm-1": 32, "speed_km_per_s": 4.2, "lifetime_ps": 79, "percent_of_heat": 2.8}, {"branch": 2, "at": "q = (1/9, 1/7, 1/5)", "equivalent_wavevectors": 8, "frequency_cm-1": 50, "speed_km_per_s": 3.9, "lifetime_ps": 32, "percent_of_heat": 2.7}, {"branch": 3, "at": "q = (1/9, 0, 1/5)", "equivalent_wavevectors": 4, "frequency_cm-1": 65, "speed_km_per_s": 6.3, "lifetime_ps": 20, "percent_of_heat": 2.5}, {"branch": 2, "at": "q = (0, 0, 1/5)", "equivalent_wavevectors": 2, "frequency_cm-1": 33, "speed_km_per_s": 4.1, "lifetime_ps": 76, "percent_of_heat": 2.5}, {"branch": 3, "at": "q = (1/9, 1/7, 1/5)", "equivalent_wavevectors": 8, "frequency_cm-1": 84, "speed_km_per_s": 6.2, "lifetime_ps": 11, "percent_of_heat": 2.5}, {"branch": 3, "at": "q = (1/9, 0, 0)", "equivalent_wavevectors": 2, "frequency_cm-1": 39, "speed_km_per_s": 6.2, "lifetime_ps": 45, "percent_of_heat": 2.5}, {"branch": 3, "at": "q = (0, 1/7, 1/5)", "equivalent_wavevectors": 4, "frequency_cm-1": 78, "speed_km_per_s": 6.8, "lifetime_ps": 16, "percent_of_heat": 2.4}], "heat_capacity_weighted_anharmonic_linewidth_percent_of_frequency": 2.8, "cubic_forces_at_classical_thermal_displacements_percent_of_harmonic": 23, "four_phonon_percent_of_heat_carrying_phonons_scattering": 8, "tunnelling_percent_of_conductivity": 6}, "structure": {"cell": {"a": 6.007, "b": 6.22, "c": 8.587}, "sites": [["Mg", "4c", 0.25, 0.25, 0.25], ["Zn", "4e", 0, 0.25, 0.6409], ["Sn", "4a", 0, 0, 0], ["O", "8h", 0, 0.0193, 0.2363], ["O", "8i", 0.2337, 0.25, 0.0043]], "relaxed_in": "r²SCAN", "starting_structure": "a calculated one from the Alexandria database"}, "ground_state": {"method": "r²SCAN", "program": "dft", "energy_above_hull_meV_per_atom": 0, "magnetic_order": "none"}, "notes_on_the_results": {"notes": ["The conductivity would be 8% higher without four-phonon scattering, and unchanged in the relaxation-time approximation.", "Our own correction for the longest sound waves, which phono3py's mesh samples poorly, gives 15% of the conductivity.", "The grains' walls are taken to scatter every phonon. The conductivity in grains includes 0.52 W/(m K) of tunnelling, which was calculated again with the walls' scattering added to the modes' widths. The values by axis within one grain include tunnelling.", "Tunnelling isn't calculated again for the mean values without four-phonon scattering and with one isotope of each element, but is held at 0.52 W/(m K).", "By the fitted force constants, the lowest optical mode at Γ is 117 cm⁻¹, moving the atoms mostly along a, with 84% of its kinetic energy on Sn; and the lowest mode of the waves that double the cell, at q = (1/2, 0, 1/2), is 78 cm⁻¹, with 56% of its kinetic energy on Sn, 22% on Zn and 18% on O. A mode can be low because its atoms are heavy, so these shares needn't show which atom is held most loosely.", "A separate calculation of its harmonic spectrum, by frozen waves, found no imaginary mode at its own wavevectors."]}, "run_times": {"this_property": ["Drawing of randomly displaced supercells: 1 s on 4 vCPUs (AMD EPYC).", "r²SCAN single point, 78 runs: from 10 s (42 atoms, 4 k-points) to 25 s (70 atoms, 4 k-points) on 4 vCPUs (AMD EPYC), summing to 24 min.", "r²SCAN single point, 26 runs: from 7 s (56 atoms, 2×2×2 k-mesh) to 15 s (70 atoms, 2×2×2 k-mesh) on 16 vCPUs (AMD EPYC), summing to 4.5 min.", "r²SCAN DFPT permittivity and Born charges with their ground state (14 atoms, 5×5×5 k-mesh, further k-points of its own for the field's response): 26 s on 4 vCPUs (AMD EPYC 9R45).", "phono3py and FourPhonon, phonon Boltzmann transport with three-phonon scattering and randomly sampled four-phonon processes, after a fit of force constants to given forces (14 atoms, 630 three-phonon q-points): 4.6 min on 16 vCPUs (AMD EPYC).", "Together these used 4.1 vCPU-hours."]}}